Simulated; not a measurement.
{"formula": "Er2Si2O7", "space_group": "P2_1/c", "property": "lattice thermal conductivity", "of": {"temperature_K": 300}, "method": {"name": "the phonons' Boltzmann equation with three-phonon, four-phonon and isotope scattering, and wave-like tunnelling between branches, on forces from r²SCAN", "program": "Our DFT code, phono3py 4.13 and FourPhonon 1.3, with our own scripts for the force constants", "known_error": "In our test of r²SCAN near 300 K on 44 crystals that are bonded in three dimensions, it lay typically 13% above single crystals' measured values and 50% above polycrystals', and one in ten was off by a factor of 2."}, "notes": ["The conductivity is a mean over directions, for the perfect lattice as it is at 0 K, whether or not that survives to this temperature.", "The force constants were fitted to the forces in 70 randomly displaced supercells, with Born charges found by perturbation theory in our DFT code with r²SCAN.", "The strongest bonds set the cubic forces' share, which says little of a loosely held atom.", "The carriers' medians are weighted by the heat that each mode carries, and that of the free path needn't be the product of the other two. These medians follow whichever modes still carry the heat, so more scattering can raise them.", "Branches are counted from the lowest at each wavevector.", "The phonons' mesh has 315 wavevectors, and a listed mode's share of the heat is that of all its equivalent wavevectors together. The modes nearest Γ also stand for the longer waves that the mesh misses, so their shares, and those of the lowest frequencies, depend on the mesh.", "Tunnelling between branches is in the conductivity, and is left out of the shares of the heat and of the medians.", "The 4f levels of Er, which scatter phonons and hold heat in a real crystal, are left out.", "Wavevectors q are in the reciprocal axes of the conventional cell.", "Our tests of these vibrations against measurement had no crystal with a partly filled 4f shell in the core.", "The remaining notes are on the crystal's structure and ground state.", "Er is calculated as trivalent, with its 4f electrons held in the core, so their moment and levels are left out. Its PAW file is pslibrary's, regenerated with an added f projector that was set by agreement with VASP.", "The gap in r²SCAN is usually too narrow, but the 4f levels that are left out, above all Pr's and Tb's, can really lie inside a wide gap, and make the real one narrower still."], "caution": "Some of these results are doubtful; see the notes after them.", "values": {"conductivity_W_per_m_K": 6.1, "conductivity_by_axis_W_per_m_K": {"a": 6.1, "b": 5.6, "c": 6.5}, "principal_conductivities_W_per_m_K": [5.5, 5.6, 7.2], "isotopically_pure_conductivity_W_per_m_K": 6.1, "conductivity_in_100_nm_grains_W_per_m_K": 3.8, "conductivity_by_axis_within_one_100_nm_grain_W_per_m_K": {"a": 3.8, "b": 3.5, "c": 3.9}, "frequency_below_which_heat_is_carried_in_100_nm_grains_cm-1": {"50%": 75, "90%": 236}, "percent_of_heat_by_the_lowest_three_branches_in_100_nm_grains": 53, "lattice_thermal_diffusivity_mm2_per_s": 2.7, "isochoric_heat_capacity_MJ_per_m3_K": 2.26, "heat_carriers": {"median_free_path_nm": 58, "median_speed_km_per_s": 2.9, "median_lifetime_ps": 16, "percent_of_heat_capacity_that_carries_half_the_heat": 0.57}, "frequency_below_which_heat_is_carried_cm-1": {"50%": 53, "90%": 161}, "percent_of_heat_by_frequency_cm-1": {"0 to 50": 45, "50 to 100": 36, "100 to 150": 8, "150 to 200": 4, "200 to 250": 1, "250 to 300": 1, "300 to 350": 1, "over 350": 4}, "percent_of_heat_by_branch": {"1": 29, "2": 22, "3": 18, "4": 5, "5": 4, "6": 3, "7 to 66": 19}, "modes_that_carry_the_most_heat": [{"branch": 3, "at": "q = (1/9, 0, 0)", "equivalent_wavevectors": 2, "frequency_cm-1": 45, "speed_km_per_s": 5.5, "lifetime_ps": 40, "percent_of_heat": 3.8}, {"branch": 2, "at": "q = (1/9, 1/5, 0)", "equivalent_wavevectors": 4, "frequency_cm-1": 38, "speed_km_per_s": 4.3, "lifetime_ps": 36, "percent_of_heat": 3.4}, {"branch": 1, "at": "q = (0, 1/5, 0)", "equivalent_wavevectors": 2, "frequency_cm-1": 17, "speed_km_per_s": 2.7, "lifetime_ps": 200, "percent_of_heat": 3.2}, {"branch": 1, "at": "q = (1/9, 1/5, 0)", "equivalent_wavevectors": 4, "frequency_cm-1": 30, "speed_km_per_s": 2.8, "lifetime_ps": 76, "percent_of_heat": 3.1}, {"branch": 1, "at": "q = (1/9, 1/5, −1/7)", "equivalent_wavevectors": 4, "frequency_cm-1": 35, "speed_km_per_s": 3.3, "lifetime_ps": 55, "percent_of_heat": 3.0}, {"branch": 3, "at": "q = (0, 1/5, 0)", "equivalent_wavevectors": 2, "frequency_cm-1": 41, "speed_km_per_s": 6.1, "lifetime_ps": 35, "percent_of_heat": 3.0}, {"branch": 3, "at": "q = (0, 0, 1/7)", "equivalent_wavevectors": 2, "frequency_cm-1": 53, "speed_km_per_s": 5.9, "lifetime_ps": 22, "percent_of_heat": 2.7}, {"branch": 1, "at": "q = (0, 0, 1/7)", "equivalent_wavevectors": 2, "frequency_cm-1": 28, "speed_km_per_s": 3.4, "lifetime_ps": 62, "percent_of_heat": 2.6}], "heat_capacity_weighted_anharmonic_linewidth_percent_of_frequency": 1.7, "cubic_forces_at_classical_thermal_displacements_percent_of_harmonic": 13, "four_phonon_percent_of_heat_carrying_phonons_scattering": 9, "tunnelling_percent_of_conductivity": 5}, "measured": ["Measured on Er2Si2O7 (C2/m): thermal conductivity 4.6 W/(m K) (polycrystal, 295 K, steady-state thermoreflectance)."], "structure": {"cell": {"a": 4.696, "b": 10.723, "c": 5.529, "beta": 96.13}, "sites": [["Er", "4e", 0.3895, 0.1508, 0.5929], ["Si", "4e", 0.1401, 0.6128, 0.3547], ["O", "2a", 0, 0, 0], ["O", "4e", 0.1194, 0.2034, 0.2544], ["O", "4e", 0.2955, 0.5512, 0.1316], ["O", "4e", 0.3778, 0.6836, 0.5405]], "relaxed_in": "r²SCAN", "starting_structure": "a measured one from the Crystallography Open Database"}, "ground_state": {"method": "r²SCAN", "program": "our DFT code", "energy_above_hull_meV_per_atom": 0, "magnetic_order_without_4f_moments": "none"}, "notes_on_the_results": {"notes": ["The direction of the lowest principal value lies 36° from a.", "The conductivity would be 12% higher without four-phonon scattering, and unchanged in the relaxation-time approximation.", "Our own correction for the longest sound waves, which phono3py's mesh samples poorly, gives 16% of the conductivity.", "The grains' walls are taken to scatter every phonon. The conductivity in grains includes 0.29 W/(m K) of tunnelling, which was calculated again with the walls' scattering added to the modes' widths. The values by axis within one grain include tunnelling.", "Tunnelling isn't calculated again for the mean values without four-phonon scattering and with one isotope of each element, but is held at 0.29 W/(m K).", "By the fitted force constants, the lowest optical mode at Γ is 55 cm⁻¹, with 79% of its kinetic energy on Er and 14% on O; and the lowest mode of the waves that double the cell, at q = (0, 1/2, 0), is 39 cm⁻¹, with 73% of its kinetic energy on Er and 18% on O. Under 40 cm⁻¹ the fit can be off by tens of cm⁻¹, and can hide a weak instability. A mode can be low because its atoms are heavy, so these shares needn't show which atom is held most loosely.", "A separate calculation of its harmonic spectrum, by frozen waves, found no imaginary mode at its own wavevectors."]}, "run_times": {"this_property": ["Drawing of randomly displaced supercells: 2 s on 4 vCPUs (Intel Xeon).", "Our DFT code, r²SCAN single point, 15 runs: from 7 s (66 atoms, 2×2×2 k-mesh) to 29 s (110 atoms, 6 k-points) on 16 vCPUs (AMD EPYC), summing to 3.3 min.", "Our DFT code, r²SCAN single point, 5 runs (110 atoms): from 3 s (2×2×2 k-mesh) to 3 s (6 k-points) on one H100 GPU, summing to 16 s.", "Our DFT code, r²SCAN single point, 54 runs: from 12 s (66 atoms, 4 k-points) to 91 s (110 atoms, 2 k-points) on 4 vCPUs, summing to 29 min.", "Our DFT code, r²SCAN DFPT permittivity and Born charges with their ground state (22 atoms, 40 k-points): 3.8 min on 4 vCPUs (Intel Xeon 6975P-C).", "phono3py and FourPhonon, phonon Boltzmann transport with three-phonon scattering and randomly sampled four-phonon processes, after a fit of force constants to given forces (22 atoms, 315 three-phonon q-points): 8.3 min on 16 vCPUs (AMD EPYC).", "Together these used 5.3 vCPU-hours and 16 s of an H100."]}}